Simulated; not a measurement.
{"formula": "RbNa2VO4", "space_group": "I-42m", "property": "spin–orbit splittings at the band edges", "method": {"name": "r²SCAN with spin–orbit coupling", "program": "dft", "known_error": "In our tests on 11 semiconductors with no atom heavier than tellurium, r²SCAN's split-off energies were typically 5% under the measured ones (in Carrier and Wei, arXiv:cond-mat/0403409), while its gaps are usually too narrow, and its spin splittings have had only one test against measurement (Sakano et al., arXiv:1205.3005)."}, "notes": ["The bands, and so the gap, were made self-consistent with spin–orbit coupling, with no atom moved.", "Coordinates of k are in the reciprocal axes of the conventional cell.", "The remaining notes are on the crystal's structure and ground state.", "In a chromate or an alkali metal's vanadate, the gap in r²SCAN can be too wide, as four were by 15 to 23% in our tests."], "structure": {"cell": {"a": 5.791, "c": 7.457}, "sites": [["Rb", "2a", 0, 0, 0], ["Na", "4d", 0, 0.5, 0.25], ["V", "2b", 0, 0, 0.5], ["O", "8i", 0.1715, 0.1715, 0.3673]], "relaxed_in": "r²SCAN", "starting_structure": "a calculated one from the Alexandria database"}, "values": {"r²SCAN_gap_without_the_coupling_eV": 4.25, "r²SCAN_gap_with_the_coupling_eV": 4.25, "valence_top_at": "zone-boundary point k = (0.5, 0.5, 0)", "conduction_bottom_at": "zone-boundary point k = (0, 0, 1)", "valence_spin_splitting_meV": 0, "valence_spin_splitting_coefficient_α_eV_Å": "under 0.05", "conduction_spin_splitting_meV": 0, "conduction_spin_splitting_coefficient_α_eV_Å": "under 0.05"}, "ground_state": {"method": "r²SCAN", "program": "dft", "energy_above_hull_meV_per_atom": 8, "magnetic_order": "none"}, "notes_on_the_results": {"notes": ["Without the coupling, the valence edge at the zone-boundary point k = (0.5, 0.5, 0) has three levels within 222 meV. With it, the second pair of levels there lies 195 meV lower than the first, and the third 224 meV lower. The closest fit to one threefold level has a split-off energy of 17 meV. That doesn't count as a value, since unrelated levels can fit so small an energy by chance.", "Without the coupling, the conduction edge isn't a threefold level that lies clear of the other bands, so it gets no split-off energy.", "Spins at the valence edge: the band's two branches lie within 1 meV of each other. Near the zone-boundary point k = (0.5, 0.5, 0) they have no splitting that is linear in k, or one with a coefficient under 0.05 eV Å. The fit gives about 0.010, which is too small to be resolved here.", "Spins at the conduction edge: the band's two branches lie within 1 meV of each other. Near the zone-boundary point k = (0, 0, 1) they have no splitting that is linear in k, or one with a coefficient under 0.05 eV Å. The fit gives about 0.005, which is too small to be resolved here."]}, "run_times": {"this_property": ["r²SCAN+SOC single point with band energies (8 atoms, 75 k-points, with a search for the band edges over many further k-points): 17 s on 16 vCPUs (Intel Xeon)."]}}